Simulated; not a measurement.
{"formula": "Cs2Bi2MnS5", "space_group": "Pnma", "property": "surface energy and band edges", "of": {"face": "(0 0 1)", "terminations": ["half a plane of Cs, with Cs at 0.12 Å and MnS at 0.55 Å beneath it as cut", "half a plane of Cs, with S at 1.01 Å beneath it as cut"]}, "method": {"name": "r²SCAN+rVV10 on a slab", "program": "dft"}, "notes": ["The cut leaves half of one plane on each side, and a face that ends in a whole plane can have very different values.", "The slab's two sides differ, so its energy and stress are their means, and any pair of numbers is in the order of the terminations.", "The slab is bare and stoichiometric. A learned potential (PET-OMat) chose its cut.", "The values leave out spin–orbit coupling.", "The remaining notes are on the crystal's structure and ground state.", "Without spin–orbit coupling, the gap in r²SCAN+rVV10 of a compound of Pb, Bi or Po can be far wider than the real one, as it is in PbTe and Bi₂Te₃.", "With spin–orbit coupling a gap in r²SCAN+rVV10 is usually too narrow, so it needn't be nearer the real one than the gap without.", "r²SCAN+rVV10 can choose the wrong magnetic order, or give one to a crystal that really has none."], "caution": "Some of these results are doubtful; see the notes after them.", "values": {"mean_surface_energy_J_per_m2": null, "ionisation_energy_eV": null, "electron_affinity_eV": null}, "structure": {"cell": {"a": 15.835, "b": 4.121, "c": 18.28}, "sites": [["Cs", "4c", 0.0069, 0.25, 0.1233], ["Cs", "4c", 0.4626, 0.25, 0.8831], ["Bi", "4c", 0.2529, 0.25, 0.5169], ["Bi", "4c", 0.2923, 0.25, 0.1973], ["Mn", "4c", 0.2083, 0.25, 0.8549], ["S", "4c", 0.1067, 0.25, 0.7557], ["S", "4c", 0.139, 0.25, 0.9722], ["S", "4c", 0.2123, 0.25, 0.3446], ["S", "4c", 0.3186, 0.25, 0.6491], ["S", "4c", 0.3652, 0.25, 0.0616]], "relaxed_in": "r²SCAN+rVV10", "starting_structure": "a calculated one from the Materials Project", "slab": {"atoms": 160, "thickness_A": 36.6, "surface_cell": {"a": 8.24, "b": 16.36, "gamma": 75.4}}}, "ground_state": {"method": "r²SCAN+rVV10", "program": "dft", "energy_above_hull_meV_per_atom": 1, "magnetic_order": "antiferromagnetic"}, "notes_on_the_results": {"notes": ["As cut, the slab has an electric field inside, from a polar cut or from charge that passes between its sides, and it wasn't relaxed. Another termination of this face needn't have one. Such a field tilts a slab's levels, and makes its energy depend on its thickness. So its figures are unreliable, and none is given as a value.", "The cut breaks 9.2 Cs–S (3.41 to 3.61 Å), 3.1 Bi–S (2.63 to 2.74 Å) and 1.5 Mn–S (2.41 Å) bonds per nm², besides 1.5 Bi–S (3.21 Å) contacts, for the two new faces together.", "The remaining notes are on the crystal's structure and ground state.", "The ground state's band edges weren't searched for again with spin–orbit coupling, so its gap with that may be too wide."], "on_the_method": {"known_error": "None applies, since it gives no value."}}, "run_times": {"this_property": ["The learned potential PET-OMat, first guess at the structure, which DFT may not use (80 atoms): 10 s on 4 vCPUs (Intel Xeon).", "The learned potential PET-OMat, screening and relaxations of candidate slabs, 4 runs: from 2.0 min (at most 96 atoms, 1 face) to 8.8 min (at most 200 atoms, 3 faces) on 16 vCPUs, summing to 17 min.", "r²SCAN+rVV10 relaxation in a fixed cell, 6 runs (spin-polarised, cell with vacuum): from 1.8 min (80 atoms, 2 k-points, 7 steps) to 11 min (80 atoms, 15 k-points, 7 steps) on 16 vCPUs (Intel Xeon), summing to 28 min.", "r²SCAN+rVV10 relaxation in a fixed cell (160 atoms, 15 k-points, spin-polarised, cell with vacuum, 9 steps): 17 min on 32 vCPUs (Intel Xeon).", "r²SCAN+rVV10 single point, 11 runs (spin-polarised): from 49 s (80 atoms, 9 k-points) to 7.9 min (80 atoms, 112 k-points) on 16 vCPUs (Intel Xeon), summing to 37 min.", "r²SCAN+rVV10 single point, 5 runs (160 atoms, spin-polarised, cell with vacuum): from 13 min to 64 min (both of those: 28 k-points) on 32 vCPUs (Intel Xeon), summing to 3.0 h.", "r²SCAN+rVV10 single point with band energies, 4 runs (spin-polarised): from 46 s (80 atoms, 3 k-points, bands at 1 k-point) to 13 min (160 atoms, 3 k-points, bands at 11 k-points, cell with vacuum) on 16 vCPUs (Intel Xeon), summing to 26 min.", "HSE06 single point with band energies (80 atoms, 3 k-points, bands at 2 k-points, spin-polarised): 4.0 min on 32 vCPUs (AMD EPYC).", "HSE06 single point, 2 runs (80 atoms, 2 k-points, spin-polarised, cell with vacuum): 5.4 to 9.6 min each on 16 vCPUs (Intel Xeon).", "Together these used 141 vCPU-hours.", "These runs were for 5 cuts of its faces together."]}}